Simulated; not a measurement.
{"formula": "TlNpGeSe3", "space_group": "P2_1/m", "property": "magnetic ground state among collinear orders", "method": {"name": "r²SCAN+rVV10", "program": "dft", "known_error": "On compounds of Ce, Yb and the actinides in our tests, it told rightly whether a magnet has a net moment or is an antiferromagnet in 29 of 41, and gave moments to 30 of 43 that have no magnetic order."}, "notes": ["The moments are spins alone, and a site's is that within a sphere whose radius is about 0.4 of its atom's shortest bond.", "A label such as Se3 counts that element's sites, in the structure's order.", "The values with spin–orbit coupling rest on a further run, with no atom moved and the spins started along c. All the others leave it out. A small change in an actinide's spin doesn't show that the coupling matters little.", "A partly filled 5f shell has several states in r²SCAN, and a calculation can end in one that is up to 0.1 eV per atom above the lowest, with another gap and another ranking of the magnetic orders.", "The moments on neptunium are the spins alone, without the orbital moment, which opposes the spin and is usually as large or larger. The real moments on neptunium, and their order, may be quite different, or they may vanish.", "r²SCAN puts the filled 5f levels of neptunium too high and the empty ones too low, so the real gap may be much wider than r²SCAN's.", "With spin–orbit coupling a gap in r²SCAN+rVV10 is usually too narrow, so it needn't be nearer the real one than the gap without."], "caution": "Some of these results are doubtful; see the notes after them.", "values": {"magnetic_order": "ferromagnetic", "kind_of_order_is_decided_in_this_method": false, "net_moment_μB_per_formula_unit": 4.0, "magnetisation_T": 0.27, "site_moments_μB": {"Np": 3.7, "Se3": -0.04}, "with_spin_orbit": {"sizes_of_spin_moments_μB": {"Np": 3.54}, "net_spin_moment_μB_per_formula_unit": 3.85}, "without_it_on_the_same_k_points": {"sizes_of_spin_moments_μB": {"Np": 3.7}, "net_spin_moment_μB_per_formula_unit": 4.0}, "list_of_orders_from_another_structure_or_filling": [{"order": "spins opposed in all of the Np–Np pairs at 4.07 Å, half at 4.25 Å, half at 7.40 Å and half at 8.30 Å", "energy_meV_per_magnetic_atom": -160}, {"order": "spins opposed in none of the Np–Np pairs at 4.07 Å, none at 4.25 Å, all at 7.40 Å and none at 8.30 Å", "energy_meV_per_magnetic_atom": -1.2}, {"order": "spins opposed in none of the Np–Np pairs at 4.07 Å, none at 4.25 Å, none at 7.40 Å and all at 8.30 Å", "energy_meV_per_magnetic_atom": -0.4}, {"order": "spins opposed in none of the Np–Np pairs at 4.07 Å, none at 4.25 Å, all at 7.40 Å and all at 8.30 Å", "energy_meV_per_magnetic_atom": -0.4}, {"order": "parallel spins", "energy_meV_per_magnetic_atom": 0}]}, "structure": {"cell": {"a": 9.371, "b": 4.028, "c": 9.461, "beta": 102.03}, "sites": [["Tl", "2e", 0.1897, 0.25, 0.1738], ["Np", "2e", 0.1743, 0.25, 0.6391], ["Ge", "2e", 0.5376, 0.25, 0.118], ["Se", "2e", 0.49, 0.25, 0.7111], ["Se", "2e", 0.8067, 0.25, 0.1314], ["Se", "2e", 0.8545, 0.25, 0.585]], "relaxed_in": "r²SCAN+rVV10", "starting_structure": "a calculated one from the Alexandria database"}, "ground_state": {"method": "r²SCAN+rVV10", "program": "dft", "energy_above_hull_meV_per_atom": 67}, "notes_on_the_results": {"notes": ["By their coarse meshes of k-points, the list's energies can be several meV off.", "The magnetic order is undecided, since an order that lay near or below parallel spins in rougher runs has no final run on this structure. The values are for the lowest that has one.", "This is the lowest state found from nine collinear starts. The list's distances and energies, per Np, are from rougher runs with fewer k-points, on the structure to which parallel spins first relaxed. With the two compared states relaxed and with the full k-points, the best other state (spins opposed in none of the pairs at 4.07 Å, all at 4.25 Å, all at 7.40 Å and all at 8.30 Å) lies 2.0 meV per Np higher. The list leaves out further states, from +10.3 up.", "Parallel spins gain 184 meV per Np by a distortion that changes the crystal's symmetry, to which an opposed order led. Much of that gain may come from another filling of the f orbitals, and not from the atoms' moves.", "A distortion to a lower symmetry shifts atoms by up to 0.02 Å, which is averaged out in the structure that is given.", "Another order, which lay 1.2 meV per Np below parallel spins in the rougher runs, has no final run on this state's structure. So their lead may be smaller.", "The list is from before parallel spins gained 184 meV per Np, so its differences hold much of that gain, and aren't couplings of the spins."]}}